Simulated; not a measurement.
{"formula": "YCo3Ni2", "space_group": "P6/mmm", "property": "band gap", "method": {"name": "HSE06, without phonons or spin–orbit coupling", "program": "dft", "known_error": "In our tests HSE06 closed several narrow gaps, of up to 0.3 eV, and an optical one of 0.75 eV. A zero can also be false where the real crystal has a lower symmetry."}, "notes": ["The remaining notes are on the crystal's structure and ground state.", "r²SCAN puts the magnetic metals Cr, Fe and Co too low in energy beside many of their compounds, so one that has been made can seem unstable, most of all where that element is among its competing phases.", "r²SCAN can give a metal moments that are too large, or that the real one lacks, and can choose the wrong order."], "values": {"band_gap_eV": 0.0}, "structure": {"cell": {"a": 4.862, "c": 3.995}, "sites": [["Y", "1a", 0, 0, 0], ["Co", "3g", 0.5, 0, 0.5], ["Ni", "2c", "1/3", "2/3", 0]], "relaxed_in": "r²SCAN", "starting_structure": "a calculated one from the Materials Project"}, "ground_state": {"method": "r²SCAN", "program": "dft", "energy_above_hull_meV_per_atom": 49, "band_gap_eV": 0.0, "magnetic_order": "ferromagnetic"}, "notes_on_the_results": {"notes": ["Neither spin has a gap at the Fermi level in HSE06.", "HSE06's result is from a start with a U on the d or f orbitals (but none in the result), which ends 4 meV per atom below the usual start, with no atom moved."]}, "run_times": {"this_property": ["HSE06 single point with band energies, 2 runs (6 atoms, 252 k-points, bands at 8 k-points, spin-polarised): 56 to 58 s each on 16 vCPUs (AMD EPYC).", "HSE06 single point (6 atoms, 252 k-points, spin-polarised): 29 s on 16 vCPUs (AMD EPYC).", "Together these used 38 vCPU-minutes."]}}